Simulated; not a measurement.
{"formula": "Cs2NaAmCl6", "space_group": "Fm-3m", "property": "effective masses", "method": {"name": "r²SCAN+rVV10 without spin–orbit coupling or phonons, as the bare bands' conductivity masses, averaged over each edge's carriers at 300 K", "program": "The DFT code and BoltzTraP2 26.3.1"}, "notes": ["The distance to the next band is the least at one k-point, among the states within 0.1 eV of the edge.", "The masses are averaged over magnetic domains.", "A density-of-states mass is that of one band with both spins which would hold as many carriers.", "Spin–orbit coupling splits a degenerate valence top, and in our tests on nine cubic crystals made the holes' density-of-states mass 1.8 times lighter.", "The moments are held in their order, which a real crystal may have lost at 300 K. Another order, even of nearly the same energy, can halve or double a heavy mass.", "In reality an actinide's 5f bands are much changed by spin–orbit coupling and by correlation, which are left out, so the figures for any edge that is made of them are only a rough guide.", "The remaining notes are on the crystal's structure and ground state.", "Nearly all the compounds of Am from which the hull is built are copies of like elements' compounds, so a missing competing phase is likelier than usual.", "A partly filled 5f shell has several states in r²SCAN, and a calculation can end in one that is up to 0.1 eV per atom above the lowest, with another gap and another ranking of the magnetic orders. In our tests against measurement, r²SCAN bound trivalent americium too weakly, by about 0.8 eV for each Am atom, and tetravalent by 0.4. So it can make americium divalent where it really isn't.", "The ground state's moments on americium are the spins alone, without the orbital moments that spin–orbit coupling brings. In trivalent americium, the usual kind, the orbital moment cancels the spin, so americium may really have no moment.", "r²SCAN puts the filled 5f levels of americium too high and the empty ones too low, so the real gap may be much wider than r²SCAN's, as it was by 1.5 to 2 eV in our tests of three dioxides.", "With spin–orbit coupling a gap in r²SCAN+rVV10 is usually too narrow, so it needn't be nearer the real one than the gap without.", "r²SCAN+rVV10 can choose the wrong magnetic order, or give one to a crystal that really has none."], "caution": "Some of these results are doubtful; see the notes after them.", "structure": {"cell": {"a": 10.763}, "sites": [["Cs", "8c", 0.25, 0.25, 0.25], ["Na", "4a", 0, 0, 0], ["Am", "4b", 0.5, 0.5, 0.5], ["Cl", "24e", 0.2504, 0, 0]], "relaxed_in": "r²SCAN+rVV10", "starting_structure": "a guess, made by putting other elements into another crystal's structure, with its cell estimated from like compounds, by learned potentials and a fit to DFT's volumes"}, "values": {"electron_mass_mₑ": 7.8, "electron_density_of_states_mass_mₑ": 3.7, "effective_density_of_conduction_states_at_300_K_per_cm3": 1.8e+20, "conduction_bottom_at": "L", "distance_to_the_next_conduction_band_of_its_spin_eV": 3.52, "distance_to_the_conduction_bottom_of_the_other_spin_eV": 2.57, "hole_mass_mₑ": 13, "hole_density_of_states_mass_mₑ": 12, "effective_density_of_valence_states_at_300_K_per_cm3": 1.1e+21, "valence_top_at": "Γ", "distance_to_the_next_valence_band_of_its_spin_eV": 0.0, "distance_to_the_valence_top_of_the_other_spin_eV": 1.65}, "ground_state": {"method": "r²SCAN+rVV10", "program": "dft", "energy_above_hull_meV_per_atom": 0, "magnetic_order": "ferromagnetic", "kind_of_order_is_decided_in_this_method": false}, "notes_on_the_results": {"notes": ["Two bands of one spin meet at the valence top, to within 5 meV.", "The gap of these bands, 0.61 eV, is well under HSE06's, 3.01, so their edges may be other states than the real ones, or have other shapes.", "The remaining notes are on the crystal's structure and ground state.", "The magnetic order is undecided, since the lowest states are too close to rank with confidence.", "A distortion to a lower symmetry strains the crystal by up to 0.9% and shifts atoms by up to 0.02 Å, which is averaged out in the structure that is given."], "on_the_method": {"known_error": "We have no test on magnets or on bands as narrow as its electrons' and holes', whose masses depend strongly on the functional, and whose real carriers often hop as small polarons."}}, "run_times": {"this_property": ["r²SCAN+rVV10 single point with band energies, 4 runs (10 atoms, 5×5×5 k-mesh, spin-polarised): from 29 s (bands at 32 k-points) to 48 s (bands at 320 k-points) on 16 vCPUs (Intel Xeon), summing to 2.5 min.", "r²SCAN+rVV10 single point with band energies (10 atoms, 5×5×5 k-mesh, bands at 1 k-point, spin-polarised): 46 s on 4 vCPUs (Intel Xeon).", "BoltzTraP2, band interpolation and Boltzmann transport (10 atoms, 4 bands, 139 irreducible k-points): 3 s on 4 vCPUs (AMD EPYC).", "Together these used 43 vCPU-minutes."]}}